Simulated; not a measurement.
{"material": "amorphous Sb₃₉Te₆₁", "family": "selector and phase-change alloys", "design": {"base": "Sb", "second": "Te", "second_percent": 61, "third": null, "third_percent": 0, "fourth": null, "fourth_percent": 0}, "nominal_atomic_percent": {"Sb": 39.0, "Te": 61.0}, "method": "One cell of this glass, which learned potentials quenched from the melt and DFT then relaxed. One cell's values scatter about the glass's. The melts were cooled under a load, which was chosen to bring six trial glasses near their measured densities. So fast a quench leaves more disorder than a real glass has, and the composition may really crystallise or unmix. VASP then calculated the cells in r²SCAN+rVV10 at one k-point, without spin. A cell counts as relaxed if no force is over 0.15 eV/Å. A learned potential proposes how the ions follow a strain or a field, and directions in which it slides are pinned. That can leave one cell's modulus a fifth too high. The moduli are Voigt's averages, an upper bound. Neighbours are counted within 0.4 Å of the sum of their covalent radii but not across four-membered rings, and their means are over the atoms. The mean bond length averages each kind of bond's median. The formation energy is from the elements' crystals and molecules, whose runs had their own cutoff and k-meshes, with no correction. The electrons' responses are plain r²SCAN's. The spectrum is of independent electrons on a finer mesh, with the empty bands raised by HSE06's shift. Tauc's line is fitted where α is 100,000 to 400,000 per cm. The index is at 1550 nm, from that spectrum alone. The index leaves out the defects' absorption, below the Tauc gap or under 0.25 eV in r²SCAN. A nearly gapless cell's index can be a fifth from the others'.", "check_against_measurements": {"summary": "Against measurements on chalcogenide films and glasses, this method's mean error, and its root-mean-square error in a change, were: density 3% low and 4% (32 cases, and 1 with no value); Young's modulus 14% low and 20% (32 cases); index 7% high and 11% (18 cases); dielectric constant κ 4% high and 24% (8 cases, and 2 with no value); Tauc gap 22% low and 29% (27 cases). Over amorphous materials of all sorts, they were 1% high and 2% for 50 bond lengths, and 1% high and 13% for 53 coordination numbers. Between like materials the Tauc gap did no better than predicting no change. There were too few cases to judge dielectric constant κ. No formation energy or thermal conductivity was compared.", "properties": {"density": {"bar": "met", "least_change_taken_as_resolved": "10%"}, "Young's modulus": {"bar": "missed, with an error in a change of 20%, against a bar of 13% and 44% for predicting no change", "least_change_taken_as_resolved": "22%"}, "refractive index": {"bar": "missed, with an error in a change of 11%, against a bar of 3.5% and 22% for predicting no change", "least_change_taken_as_resolved": "13%"}, "mean bond length": {"bar": "missed, with an error in a change of 2.7% among films, against a bar of 2% and 22% for predicting no change", "least_change_taken_as_resolved": "4%"}, "mean coordination number": {"bar": "missed, with an error in a change of 13% (15% among films), against a bar of 10% and 69% for predicting no change", "least_change_taken_as_resolved": "17%"}}, "failed": {"Tauc gap, between like materials": "an error in a change of 29%, against a bar of 9% and 24% for predicting no change"}}, "atoms_in_the_cell": {"Sb": 38, "Te": 60}, "density_g_per_cm3": 5.889, "youngs_modulus_gpa": 22.603, "mean_coordination": 2.531, "mean_bond_length_angstrom": 2.882, "formation_energy_ev_per_atom": 0.007, "bulk_modulus_gpa": 17.358, "shear_modulus_gpa": 8.809, "failures": [], "structure_from_the_learned_potential": {"cubic_cell_side_angstrom": 14.928, "positions_angstrom": {"Sb": [[3.054, 0.474, 11.538], [8.117, 4.508, 11.087], [5.187, 3.021, 3.722], [2.963, 3.63, 14.91], [14.439, 5.576, 3.066], [5.957, 10.534, 3.838], [14.427, 13.475, 12.314], [13.778, 4.393, 8.536], [9.104, 8.908, 6.541], [0.67, 10.851, 8.424], [2.307, 1.592, 7.401], [0.136, 13.024, 1.443], [10.971, 3.913, 2.459], [6.784, 0.402, 11.148], [3.158, 6.615, 3.239], [7.298, 14.452, 2.716], [2.462, 4.249, 10.527], [6.995, 0.862, 6.383], [13.723, 13.02, 8.779], [12.344, 0.257, 3.994], [10.98, 2.057, 10.331], [9.487, 8.215, 2.371], [9.644, 4.824, 7.393], [11.441, 8.55, 8.224], [12.63, 1.196, 14.827], [5.402, 11.396, 11.368], [2.535, 6.192, 7.579], [6.732, 11.478, 0.018], [11.943, 12.211, 6.627], [14.891, 9.596, 11.055], [1.86, 10.82, 5.081], [6.409, 6.425, 4.107], [10.741, 8.838, 12.447], [3.948, 13.776, 8.152], [11.636, 4.798, 13.006], [9.001, 14.111, 12.579], [13.308, 9.332, 1.04], [7.044, 4.354, 1.332]], "Te": [[1.063, 7.268, 1.383], [10.497, 0.017, 6.5], [6.665, 13.47, 8.991], [9.189, 6.277, 4.781], [7.909, 13.326, 5.275], [0.847, 1.594, 9.904], [6.734, 8.893, 1.556], [5.242, 13.683, 13.084], [14.569, 0.849, 2.02], [3.575, 8.652, 9.132], [8.208, 7.387, 12.726], [0.823, 3.897, 6.464], [13.535, 9.592, 6.688], [5.664, 8.433, 5.873], [10.607, 9.993, 0.146], [12.598, 1.407, 7.849], [2.569, 12.541, 10.3], [9.723, 2.389, 13.076], [10.653, 5.439, 10.213], [8.294, 2.353, 9.137], [13.109, 7.392, 12.967], [13.534, 3.034, 11.906], [1.03, 11.258, 13.14], [12.486, 2.995, 4.686], [10.757, 14.179, 10.421], [0.819, 5.058, 12.875], [12.609, 11.276, 10.879], [1.765, 13.522, 3.993], [12.251, 5.966, 6.653], [4.483, 1.386, 1.007], [12.454, 7.744, 3.228], [13.451, 11.386, 3.05], [7.81, 8.581, 9.992], [9.169, 5.837, 0.204], [7.081, 6.152, 8.818], [4.506, 0.601, 4.973], [4.6, 9.889, 13.606], [2.423, 7.413, 13.099], [8.295, 11.301, 12.129], [0.323, 6.695, 9.323], [3.313, 9.9, 2.792], [1.372, 0.378, 13.788], [8.111, 2.561, 4.397], [4.561, 2.707, 8.66], [4.242, 6.767, 11.042], [5.039, 12.867, 1.995], [6.97, 1.892, 14.713], [10.426, 1.175, 1.755], [14.771, 14.52, 5.871], [2.233, 3.839, 3.135], [4.855, 5.787, 0.211], [4.264, 11.379, 6.557], [13.233, 4.275, 0.753], [4.356, 3.098, 12.334], [9.873, 11.189, 8.266], [12.572, 13.259, 14.445], [9.112, 12.83, 1.357], [5.269, 4.692, 6.09], [9.663, 10.434, 4.237], [1.367, 7.486, 5.342]]}}, "structure_relaxed_by_dft": {"cubic_cell_side_angstrom": 15.13, "positions_angstrom": {"Sb": [[3.026, 0.427, 11.551], [7.978, 4.715, 11.322], [5.294, 3.051, 3.705], [3.055, 3.862, 14.976], [14.537, 5.799, 3.161], [5.969, 10.76, 3.959], [14.533, 13.635, 12.464], [13.946, 4.37, 8.544], [9.38, 9.002, 6.687], [0.637, 11.081, 8.54], [2.341, 1.664, 7.485], [0.298, 13.213, 1.542], [11.149, 3.815, 2.541], [6.774, 0.388, 11.226], [3.201, 6.926, 3.337], [7.524, 14.671, 2.802], [2.48, 4.373, 10.693], [7.18, 0.762, 6.588], [13.721, 13.05, 9.106], [12.613, 0.152, 4.073], [11.292, 1.985, 10.68], [9.701, 8.52, 2.317], [8.52, 4.489, 6.87], [11.812, 8.141, 8.093], [12.746, 1.16, 15.006], [5.559, 11.479, 11.626], [2.459, 6.462, 7.616], [6.885, 11.744, 0.091], [12.073, 12.313, 6.807], [0.06, 9.755, 11.136], [1.842, 11.201, 5.042], [6.501, 6.593, 4.135], [10.62, 8.191, 11.618], [4.042, 13.995, 8.115], [11.892, 4.83, 13.269], [8.985, 14.313, 12.721], [13.512, 9.552, 1.266], [7.192, 4.535, 1.235]], "Te": [[1.122, 7.176, 1.4], [10.818, 15.046, 6.637], [6.729, 13.599, 9.131], [9.293, 6.348, 4.657], [8.076, 13.495, 5.344], [0.876, 1.681, 9.985], [6.917, 9.14, 1.664], [5.301, 13.878, 13.192], [14.778, 0.802, 2.006], [3.465, 8.785, 9.219], [8.105, 7.561, 12.973], [0.8, 3.93, 6.535], [13.813, 9.612, 6.829], [5.749, 8.582, 5.92], [10.947, 10.054, 0.219], [12.911, 1.234, 7.977], [2.607, 12.848, 10.296], [10.046, 2.163, 13.321], [10.607, 5.518, 10.55], [8.441, 2.531, 9.359], [13.123, 7.405, 12.831], [13.772, 2.98, 12.22], [1.11, 11.491, 13.149], [12.815, 2.935, 4.645], [10.875, 14.328, 10.636], [0.896, 5.288, 13.016], [12.731, 11.219, 11.091], [1.795, 13.902, 4.044], [12.201, 5.695, 6.667], [4.627, 1.598, 1.005], [12.686, 7.933, 3.486], [13.802, 11.627, 3.23], [7.64, 8.889, 10.273], [9.295, 5.981, 0.085], [6.816, 6.362, 9.266], [4.769, 0.633, 5.032], [4.642, 10.122, 13.909], [2.428, 7.7, 13.304], [8.438, 11.423, 12.296], [0.265, 6.709, 9.38], [3.356, 10.162, 2.82], [1.358, 0.31, 13.818], [8.62, 2.52, 4.817], [4.639, 2.641, 8.812], [4.201, 6.983, 11.229], [5.245, 13.161, 2.045], [7.083, 2.103, 14.85], [10.577, 1.111, 1.783], [14.855, 14.842, 6.116], [2.608, 3.989, 3.458], [4.957, 5.964, 0.16], [4.226, 11.51, 6.683], [13.422, 4.331, 0.831], [4.365, 3.181, 12.488], [9.917, 11.336, 8.313], [12.78, 13.396, 14.691], [9.3, 12.96, 1.462], [5.648, 4.748, 6.258], [9.995, 10.519, 4.384], [1.305, 7.748, 5.37]]}}, "run_times": ["melt and quench on a learned NEP in LAMMPS, and an anneal on PET-MAD-S 1.6, 6 runs (98 to 102 atoms): 1,410 to 1,587 s each on 4 vCPUs (AMD EPYC).", "r²SCAN+rVV10 relaxation in VASP, 6 runs (98 to 102 atoms): 662 to 2,867 s each on 16 vCPUs (AMD EPYC, Intel Xeon).", "r²SCAN response to a field in VASP, with no result, 3 runs: 54 to 8,787 s each on 16 vCPUs (AMD EPYC, Intel Xeon).", "r²SCAN+rVV10 elastic constants in VASP, 6 runs (98 to 102 atoms): 839 to 1,548 s each on 16 vCPUs (AMD EPYC, Intel Xeon).", "HSE06 levels in VASP, 4 runs (98 to 102 atoms): 148 to 190 s each on 16 vCPUs (AMD EPYC, Intel Xeon).", "r²SCAN optical spectrum in VASP, 4 runs (98 to 102 atoms): 566 to 1,087 s each on 16 vCPUs (AMD EPYC).", "r²SCAN response to a field in VASP (102 atoms): 5,180 s on 16 vCPUs (Intel Xeon)."]}